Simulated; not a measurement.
{"material": "amorphous SrO on Ga₂AsSb", "family": "amorphous insulators on silicon, germanium and other cubic channels", "design": {"channel": "Ga2AsSb", "host": "Sr", "guest": null, "share": 0.4, "nitrogen": 0}, "what": "one periodic stack of amorphous SrO and Ga₂AsSb(001), with two interfaces", "formula": "Ga48Sr69As20O81Sb20", "method": "A stack is periodic, with two abrupt interfaces on Ga₂AsSb(001), and has no native oxide, interlayer, hydrogen or fixed charge. Both of the channel's faces end in Ga. The insulator has just enough extra anions to take the electrons of the faces' cut bonds. The channel is an unstrained, ordered cell of eight atoms, and not a random alloy. The insulator was melted and quenched between the faces by the learned potential PET-MAD, with every mass set to 25 u, under restraints that keep the channel whole, its back bonds free of anions, the anions apart and the film unpolarised. Then r²SCAN relaxed it for up to about eight steps at one k-point, with the channel's inner planes held, and lined up the two sides by the potentials at their atoms. The insulator's edges are medians over 6 cells of the glass alone, which PET-MAD quenched and r²SCAN relaxed. They are from PBE0 with 1/ε∞ of exact exchange, in one snapshot of PET-MAD's zero-point and 300 K vibrations. The channel's edges are HSE06's at r²SCAN's lattice, with the valence edge raised as spin–orbit coupling raises r²SCAN's. The code is our DFT code, but for the channel's lattice and spin–orbit shift and the glass's ε∞, which are VASP's.", "check_against_measurements": {"summary": "This method failed its check, against internal photoemission from one group on 12 channels and photoemission from seven groups on silicon. Between channels, a change in the insulator's conduction edge over the channel's valence edge was 0.68 eV off (root mean square), where 0.5 was allowed and predicting no change gives 0.70. A change of insulator was 0.69 eV off for electrons, against 0.64, and 0.87 for holes, against 0.92. Without silica, both were about twice as far off as predicting no change. Against internal photoemission, the conduction edges of insulators other than silica lay 0.5 eV too low on silicon, on average, and 0.5 eV too high on germanium. Barriers for holes were 0.7 eV too high on average, and Al₂O₃'s and HfO₂'s on silicon 0.9 to 2.3 eV too high. Nine of the alloy channels weren't compared, SiGe among them. The channel's gap, which the barrier for electrons subtracts, is unchecked, as are the density, the permittivity and the bonds.", "properties": {}}, "caveats": ["The potential feels no long-range field, and it sets where the ions near the interface end up, and so the interface's dipole. Melting eight pairs again in r²SCAN moved their mean barriers by up to 0.7 eV, and the standard errors leave that out.", "A stack has a gap if r²SCAN gives it over 0.3 eV at its one k-point. The others are averaged in, and the mean is unsound if they are the majority.", "By our own rule, a cell is partly crystallised if its cations' strongest Bragg peak is over half a perfect crystal's. Glassy ones have 0.15 to 0.4 of it, and some lie between.", "The hybrid's gaps of these glasses can miss those of real films by about 2 eV either way. Silica's is 9.9 eV against a measured 8.9 (Afanas'ev and Stesmans, 2000)."], "this_stack": {"electron_barrier_ev": 1.797, "hole_barrier_ev": 1.923, "r2scan_gap_at_one_k_point_ev": 1.315}, "mean_of_all_stacks": {"electron_barrier_ev": 1.545, "hole_barrier_ev": 2.175, "percent_with_a_gap": 100.0}, "partly_crystallised": false, "strongest_bragg_peak_of_the_cations": 0.274, "mean_atom_of_the_channel_faces": {"bonds_to_insulator_anions": 1.938, "bonds_to_insulator_cations": 0.0, "bonds_along_the_face": 0.0, "share_with_under_four_bonds": 0.062}, "largest_force_left_ev_angstrom": 0.052, "quench_ps": 13.8, "structure_from_learned_potential": {"lattice_angstrom": [[11.814, 0.0, 0.0], [0.0, 11.814, 0.0], [0.0, 0.0, 39.537]], "sites_fractional": [["Ga", 0.9945, 0.9635, 0.3756], ["Ga", 0.2797, 0.2748, 0.3772], ["Ga", 0.0256, 0.5085, 0.3701], ["Ga", 0.2021, 0.7391, 0.3798], ["Ga", 0.5413, 0.0257, 0.3768], ["Ga", 0.7093, 0.2256, 0.3587], ["Ga", 0.4752, 0.4911, 0.3751], ["Ga", 0.7809, 0.7839, 0.3752], ["As", 0.139, 0.3742, 0.3369], ["Sb", 0.3776, 0.12, 0.3388], ["As", 0.1219, 0.8701, 0.3352], ["Sb", 0.3682, 0.6426, 0.3403], ["As", 0.6166, 0.388, 0.3348], ["Sb", 0.8871, 0.1219, 0.3377], ["As", 0.6381, 0.8842, 0.3385], ["Sb", 0.8755, 0.627, 0.3356], ["Ga", 0.0156, 0.254, 0.2994], ["Ga", 0.2412, 0.0005, 0.2996], ["Ga", 0.0082, 0.7479, 0.2979], ["Ga", 0.2476, 0.5073, 0.2997], ["Ga", 0.5038, 0.2468, 0.299], ["Ga", 0.7456, 0.0038, 0.2986], ["Ga", 0.5139, 0.755, 0.3009], ["Ga", 0.7424, 0.5042, 0.2981], ["As", 0.125, 0.125, 0.2614], ["Sb", 0.375, 0.375, 0.2614], ["As", 0.125, 0.625, 0.2614], ["Sb", 0.375, 0.875, 0.2614], ["As", 0.625, 0.125, 0.2614], ["Sb", 0.875, 0.375, 0.2614], ["As", 0.625, 0.625, 0.2614], ["Sb", 0.875, 0.875, 0.2614], ["Ga", 0.0087, 0.0, 0.2241], ["Ga", 0.2413, 0.25, 0.2241], ["Ga", 0.0087, 0.5, 0.2241], ["Ga", 0.2413, 0.75, 0.2241], ["Ga", 0.5087, 0.0, 0.2241], ["Ga", 0.7413, 0.25, 0.2241], ["Ga", 0.5087, 0.5, 0.2241], ["Ga", 0.7413, 0.75, 0.2241], ["As", 0.125, 0.375, 0.1867], ["Sb", 0.375, 0.125, 0.1867], ["As", 0.125, 0.875, 0.1867], ["Sb", 0.375, 0.625, 0.1867], ["As", 0.625, 0.375, 0.1867], ["Sb", 0.875, 0.125, 0.1867], ["As", 0.625, 0.875, 0.1867], ["Sb", 0.875, 0.625, 0.1867], ["Ga", 0.0087, 0.25, 0.1494], ["Ga", 0.2413, 0.0, 0.1494], ["Ga", 0.0087, 0.75, 0.1494], ["Ga", 0.2413, 0.5, 0.1494], ["Ga", 0.5087, 0.25, 0.1494], ["Ga", 0.7413, 0.0, 0.1494], ["Ga", 0.5087, 0.75, 0.1494], ["Ga", 0.7413, 0.5, 0.1494], ["As", 0.125, 0.125, 0.112], ["Sb", 0.375, 0.375, 0.112], ["As", 0.125, 0.625, 0.112], ["Sb", 0.375, 0.875, 0.112], ["As", 0.625, 0.125, 0.112], ["Sb", 0.875, 0.375, 0.112], ["As", 0.625, 0.625, 0.112], ["Sb", 0.875, 0.875, 0.112], ["Ga", 0.0116, 0.9992, 0.073], ["Ga", 0.2384, 0.2503, 0.0736], ["Ga", 0.0074, 0.5034, 0.0755], ["Ga", 0.2448, 0.747, 0.0748], ["Ga", 0.5044, 0.0046, 0.0746], ["Ga", 0.7487, 0.2423, 0.0748], ["Ga", 0.5138, 0.4975, 0.0744], ["Ga", 0.7387, 0.7508, 0.0738], ["As", 0.1198, 0.3819, 0.0377], ["Sb", 0.377, 0.1318, 0.0343], ["As", 0.1317, 0.8681, 0.0367], ["Sb", 0.3851, 0.6281, 0.0365], ["As", 0.6322, 0.3654, 0.0389], ["Sb", 0.8892, 0.134, 0.0328], ["As", 0.6143, 0.8753, 0.0378], ["Sb", 0.8744, 0.6222, 0.0359], ["Ga", 0.9947, 0.301, 0.9915], ["Ga", 0.2656, 0.9779, 0.9989], ["Ga", 0.0332, 0.7216, 0.9992], ["Ga", 0.2333, 0.5166, 0.0035], ["Ga", 0.5407, 0.2394, 0.9972], ["Ga", 0.7237, 0.0129, 0.0048], ["Ga", 0.4791, 0.7749, 0.9951], ["Ga", 0.762, 0.4642, 0.0009], ["Sr", 0.196, 0.2683, 0.7396], ["Sr", 0.2102, 0.6625, 0.6926], ["Sr", 0.2928, 0.859, 0.6135], ["Sr", 0.5026, 0.7124, 0.6605], ["O", 0.7923, 0.1716, 0.7433], ["Sr", 0.7362, 0.4981, 0.4105], ["Sr", 0.6791, 0.9282, 0.6956], ["Sr", 0.5908, 0.2742, 0.6367], ["Sr", 0.6257, 0.5951, 0.4847], ["Sr", 0.9899, 0.3294, 0.5803], ["Sr", 0.4687, 0.2745, 0.7787], ["O", 0.5439, 0.4808, 0.6579], ["O", 0.0193, 0.6256, 0.6725], ["O", 0.7617, 0.9447, 0.9644], ["O", 0.5897, 0.8124, 0.7698], ["Sr", 0.4671, 0.6506, 0.5678], ["O", 0.5308, 0.5357, 0.4164], ["Sr", 0.6058, 0.3776, 0.5474], ["Sr", 0.6159, 0.677, 0.8854], ["O", 0.2982, 0.7096, 0.5305], ["Sr", 0.1207, 0.8412, 0.7907], ["Sr", 0.4141, 0.0854, 0.6803], ["O", 0.1952, 0.2529, 0.5424], ["O", 0.8269, 0.3777, 0.6886], ["O", 0.7077, 0.7196, 0.6862], ["O", 0.2388, 0.809, 0.4194], ["Sr", 0.2452, 0.4555, 0.5407], ["Sr", 0.5499, 0.9574, 0.9437], ["O", 0.1, 0.8546, 0.5851], ["Sr", 0.4895, 0.5095, 0.9496], ["Sr", 0.5081, 0.2623, 0.8938], ["Sr", 0.4019, 0.8328, 0.7436], ["Sr", 0.8981, 0.143, 0.7917], ["Sr", 0.2784, 0.6562, 0.4685], ["Sr", 0.2957, 0.7896, 0.8622], ["Sr", 0.9955, 0.6978, 0.8861], ["O", 0.2147, 0.4624, 0.717], ["Sr", 0.2792, 0.5514, 0.7686], ["O", 0.4965, 0.2993, 0.9571], ["O", 0.6239, 0.0837, 0.6569], ["O", 0.3847, 0.2389, 0.6368], ["Sr", 0.2889, 0.2564, 0.9594], ["O", 0.8844, 0.5072, 0.609], ["O", 0.5001, 0.4898, 0.8848], ["Sr", 0.0691, 0.5962, 0.6145], ["Sr", 0.7546, 0.1648, 0.9296], ["O", 0.6381, 0.5864, 0.5434], ["O", 0.6254, 0.116, 0.9841], ["O", 0.7971, 0.0028, 0.8242], ["O", 0.388, 0.3748, 0.3894], ["Sr", 0.2206, 0.1741, 0.8219], ["O", 0.8256, 0.3672, 0.5394], ["O", 0.5254, 0.2194, 0.8333], ["Sr", 0.425, 0.3823, 0.4502], ["O", 0.2956, 0.729, 0.8037], ["O", 0.2515, 0.4485, 0.4794], ["O", 0.2969, 0.4538, 0.966], ["Sr", 0.8116, 0.4774, 0.9203], ["Sr", 0.9709, 0.9856, 0.9637], ["O", 0.5907, 0.3862, 0.4847], ["O", 0.1323, 0.8009, 0.7334], ["O", 0.995, 0.2808, 0.4686], ["O", 0.47, 0.7384, 0.474], ["O", 0.9424, 0.4457, 0.4042], ["Sr", 0.8781, 0.5717, 0.8133], ["Sr", 0.7766, 0.8141, 0.8005], ["O", 0.5501, 0.7433, 0.9546], ["Sr", 0.9272, 0.3077, 0.8628], ["Sr", 0.1306, 0.1232, 0.9067], ["O", 0.3705, 0.878, 0.9782], ["O", 0.218, 0.9995, 0.4846], ["O", 0.5014, 0.8095, 0.6057], ["O", 0.5748, 0.4331, 0.7586], ["Sr", 0.859, 0.1671, 0.6888], ["O", 0.0355, 0.1326, 0.6019], ["O", 0.4126, 0.6386, 0.7274], ["O", 0.1875, 0.0264, 0.9617], ["O", 0.0665, 0.2101, 0.6955], ["Sr", 0.5654, 0.0032, 0.6005], ["O", 0.6861, 0.6179, 0.8296], ["Sr", 0.0312, 0.4217, 0.6809], ["O", 0.8442, 0.3605, 0.8084], ["Sr", 0.4432, 0.4321, 0.7089], ["O", 0.8343, 0.6578, 0.7603], ["O", 0.9964, 0.7857, 0.958], ["O", 0.984, 0.4897, 0.8852], ["O", 0.7252, 0.7044, 0.4114], ["Sr", 0.5184, 0.7604, 0.4179], ["O", 0.8022, 0.6807, 0.9075], ["O", 0.2346, 0.2258, 0.4193], ["O", 0.0544, 0.5405, 0.5467], ["O", 0.1411, 0.0684, 0.7744], ["Sr", 0.7613, 0.5369, 0.6559], ["O", 0.1375, 0.403, 0.6249], ["O", 0.5777, 0.201, 0.5804], ["O", 0.0829, 0.2832, 0.9545], ["O", 0.3847, 0.2245, 0.725], ["Sr", 0.3108, 0.4546, 0.864], ["O", 0.2208, 0.6368, 0.897], ["Sr", 0.6519, 0.4014, 0.8366], ["O", 0.1052, 0.6238, 0.392], ["O", 0.204, 0.9934, 0.6574], ["O", 0.415, 0.4396, 0.5724], ["Sr", 0.3776, 0.8913, 0.5136], ["Sr", 0.0774, 0.896, 0.4547], ["O", 0.2839, 0.3644, 0.8], ["Sr", 0.344, 0.4533, 0.6292], ["Sr", 0.5073, 0.7023, 0.8116], ["Sr", 0.6023, 0.0265, 0.8448], ["Sr", 0.1284, 0.482, 0.9296], ["Sr", 0.1018, 0.9983, 0.7127], ["Sr", 0.2031, 0.7987, 0.9401], ["Sr", 0.794, 0.3237, 0.4844], ["Sr", 0.174, 0.199, 0.6428], ["Sr", 0.1805, 0.2249, 0.483], ["Sr", 0.0255, 0.4808, 0.4855], ["O", 0.1461, 0.9029, 0.888], ["O", 0.2968, 0.6576, 0.6364], ["Sr", 0.1039, 0.7331, 0.5368], ["Sr", 0.0112, 0.9563, 0.6308], ["O", 0.9052, 0.8546, 0.3963], ["O", 0.0479, 0.1534, 0.8472], ["O", 0.6314, 0.1469, 0.3892], ["O", 0.5043, 0.827, 0.8588], ["O", 0.7371, 0.323, 0.8888], ["Sr", 0.3791, 0.2156, 0.5753], ["Sr", 0.768, 0.368, 0.7474], ["O", 0.911, 0.9519, 0.688], ["Sr", 0.9346, 0.6641, 0.4307], ["O", 0.9311, 0.084, 0.9141], ["O", 0.3523, 0.0073, 0.5681], ["Sr", 0.2858, 0.0164, 0.4198], ["Sr", 0.1499, 0.0509, 0.5571], ["Sr", 0.9204, 0.7458, 0.7096], ["O", 0.8668, 0.3767, 0.9765], ["O", 0.9665, 0.7696, 0.8288], ["O", 0.4776, 0.959, 0.4126], ["O", 0.0616, 0.7056, 0.476], ["Sr", 0.9543, 0.9733, 0.8628], ["Sr", 0.6408, 0.639, 0.7393], ["Sr", 0.8366, 0.5577, 0.5543], ["O", 0.8231, 0.5274, 0.4661], ["Sr", 0.022, 0.2471, 0.4115], ["O", 0.2815, 0.281, 0.8962], ["O", 0.6874, 0.5349, 0.967], ["O", 0.4748, 0.8922, 0.6926], ["Sr", 0.7676, 0.7369, 0.9626], ["O", 0.1371, 0.6193, 0.9817], ["O", 0.0685, 0.0362, 0.4093], ["O", 0.5963, 0.0798, 0.9017]]}, "structure_after_r2scan": {"lattice_angstrom": [[11.814, 0.0, 0.0], [0.0, 11.814, 0.0], [0.0, 0.0, 39.537]], "sites_fractional": [["Ga", 0.9891, 0.9623, 0.3754], ["Ga", 0.2752, 0.2726, 0.3768], ["Ga", 0.0223, 0.507, 0.3704], ["Ga", 0.1989, 0.7377, 0.3797], ["Ga", 0.5366, 0.0222, 0.3767], ["Ga", 0.7063, 0.2249, 0.3588], ["Ga", 0.4718, 0.4876, 0.3753], ["Ga", 0.7768, 0.782, 0.375], ["As", 0.1364, 0.3738, 0.3369], ["Sb", 0.3752, 0.1192, 0.3384], ["As", 0.119, 0.8693, 0.3352], ["Sb", 0.3666, 0.641, 0.3405], ["As", 0.6142, 0.3867, 0.3343], ["Sb", 0.8838, 0.1218, 0.3374], ["As", 0.6361, 0.8835, 0.3383], ["Sb", 0.8744, 0.6267, 0.3352], ["Ga", 0.0147, 0.2533, 0.2993], ["Ga", 0.2395, 0.9989, 0.2997], ["Ga", 0.0078, 0.7473, 0.2977], ["Ga", 0.2466, 0.5065, 0.2999], ["Ga", 0.5022, 0.2451, 0.2987], ["Ga", 0.7434, 0.0024, 0.2983], ["Ga", 0.5125, 0.7538, 0.3011], ["Ga", 0.7418, 0.5032, 0.298], ["As", 0.125, 0.125, 0.2614], ["Sb", 0.375, 0.375, 0.2614], ["As", 0.125, 0.625, 0.2614], ["Sb", 0.375, 0.875, 0.2614], ["As", 0.625, 0.125, 0.2614], ["Sb", 0.875, 0.375, 0.2614], ["As", 0.625, 0.625, 0.2614], ["Sb", 0.875, 0.875, 0.2614], ["Ga", 0.0087, 0.0, 0.2241], ["Ga", 0.2413, 0.25, 0.2241], ["Ga", 0.0087, 0.5, 0.2241], ["Ga", 0.2413, 0.75, 0.2241], ["Ga", 0.5087, 0.0, 0.2241], ["Ga", 0.7413, 0.25, 0.2241], ["Ga", 0.5087, 0.5, 0.2241], ["Ga", 0.7413, 0.75, 0.2241], ["As", 0.125, 0.375, 0.1867], ["Sb", 0.375, 0.125, 0.1867], ["As", 0.125, 0.875, 0.1867], ["Sb", 0.375, 0.625, 0.1867], ["As", 0.625, 0.375, 0.1867], ["Sb", 0.875, 0.125, 0.1867], ["As", 0.625, 0.875, 0.1867], ["Sb", 0.875, 0.625, 0.1867], ["Ga", 0.0087, 0.25, 0.1494], ["Ga", 0.2413, 0.0, 0.1494], ["Ga", 0.0087, 0.75, 0.1494], ["Ga", 0.2413, 0.5, 0.1494], ["Ga", 0.5087, 0.25, 0.1494], ["Ga", 0.7413, 0.0, 0.1494], ["Ga", 0.5087, 0.75, 0.1494], ["Ga", 0.7413, 0.5, 0.1494], ["As", 0.125, 0.125, 0.112], ["Sb", 0.375, 0.375, 0.112], ["As", 0.125, 0.625, 0.112], ["Sb", 0.375, 0.875, 0.112], ["As", 0.625, 0.125, 0.112], ["Sb", 0.875, 0.375, 0.112], ["As", 0.625, 0.625, 0.112], ["Sb", 0.875, 0.875, 0.112], ["Ga", 0.0113, 0.9989, 0.073], ["Ga", 0.2375, 0.2503, 0.0734], ["Ga", 0.0072, 0.503, 0.0756], ["Ga", 0.2436, 0.7476, 0.0749], ["Ga", 0.504, 0.004, 0.0746], ["Ga", 0.7472, 0.2426, 0.0749], ["Ga", 0.5137, 0.4972, 0.0745], ["Ga", 0.7377, 0.7508, 0.0739], ["As", 0.1164, 0.3793, 0.038], ["Sb", 0.373, 0.1273, 0.0344], ["As", 0.1271, 0.8651, 0.0368], ["Sb", 0.3816, 0.6254, 0.037], ["As", 0.6279, 0.3628, 0.0392], ["Sb", 0.8846, 0.1306, 0.0333], ["As", 0.6104, 0.8718, 0.038], ["Sb", 0.8698, 0.6186, 0.0365], ["Ga", 0.9871, 0.2952, 0.9925], ["Ga", 0.2593, 0.9734, 0.9985], ["Ga", 0.0268, 0.7171, 0.9997], ["Ga", 0.2293, 0.514, 0.0036], ["Ga", 0.5351, 0.236, 0.9974], ["Ga", 0.7189, 0.0092, 0.0047], ["Ga", 0.4721, 0.7712, 0.995], ["Ga", 0.7569, 0.4614, 0.0011], ["Sr", 0.1705, 0.2583, 0.7382], ["Sr", 0.1886, 0.6498, 0.6918], ["Sr", 0.2718, 0.8464, 0.6128], ["Sr", 0.4813, 0.7006, 0.6588], ["O", 0.7792, 0.154, 0.7427], ["Sr", 0.7299, 0.4947, 0.4096], ["Sr", 0.6498, 0.9171, 0.696], ["Sr", 0.5681, 0.2625, 0.6377], ["Sr", 0.6115, 0.5817, 0.4844], ["Sr", 0.9729, 0.3168, 0.5791], ["Sr", 0.4457, 0.2689, 0.7793], ["O", 0.5202, 0.4704, 0.6583], ["O", 0.9991, 0.6154, 0.6714], ["O", 0.7547, 0.941, 0.9644], ["O", 0.5688, 0.8019, 0.7675], ["Sr", 0.4509, 0.638, 0.5666], ["O", 0.5262, 0.5307, 0.4168], ["Sr", 0.5902, 0.3637, 0.5471], ["Sr", 0.6074, 0.6721, 0.8831], ["O", 0.2804, 0.6988, 0.5301], ["Sr", 0.1018, 0.8351, 0.79], ["Sr", 0.3901, 0.0733, 0.68], ["O", 0.1766, 0.2454, 0.5424], ["O", 0.8038, 0.3644, 0.688], ["O", 0.6848, 0.707, 0.6846], ["O", 0.2345, 0.8073, 0.4194], ["Sr", 0.2276, 0.4474, 0.5408], ["Sr", 0.5418, 0.9544, 0.9446], ["O", 0.0825, 0.8494, 0.5829], ["Sr", 0.4832, 0.5065, 0.9486], ["Sr", 0.4973, 0.2599, 0.8933], ["Sr", 0.3715, 0.8163, 0.742], ["Sr", 0.8893, 0.1274, 0.7903], ["Sr", 0.2661, 0.6488, 0.4684], ["Sr", 0.2838, 0.7843, 0.8621], ["Sr", 0.9865, 0.6855, 0.8836], ["O", 0.1859, 0.4521, 0.7176], ["Sr", 0.2454, 0.5454, 0.7691], ["O", 0.4914, 0.2955, 0.9573], ["O", 0.5956, 0.0704, 0.6573], ["O", 0.3633, 0.2285, 0.6369], ["Sr", 0.2834, 0.2523, 0.96], ["O", 0.8656, 0.4898, 0.609], ["O", 0.4903, 0.486, 0.8835], ["Sr", 0.0497, 0.5831, 0.6137], ["Sr", 0.7434, 0.1611, 0.9292], ["O", 0.6226, 0.5723, 0.5429], ["O", 0.6217, 0.1139, 0.9845], ["O", 0.7838, 0.9936, 0.8247], ["O", 0.3843, 0.3713, 0.3887], ["Sr", 0.1983, 0.1675, 0.8196], ["O", 0.8084, 0.3537, 0.5383], ["O", 0.5121, 0.2151, 0.8333], ["Sr", 0.4114, 0.3742, 0.4497], ["O", 0.2761, 0.7226, 0.8041], ["O", 0.2376, 0.4401, 0.4795], ["O", 0.2925, 0.4507, 0.9665], ["Sr", 0.8028, 0.471, 0.9202], ["Sr", 0.9636, 0.9809, 0.9635], ["O", 0.5766, 0.3739, 0.4844], ["O", 0.139, 0.797, 0.7333], ["O", 0.9833, 0.2724, 0.468], ["O", 0.4586, 0.7301, 0.4747], ["O", 0.9401, 0.4451, 0.4048], ["Sr", 0.8641, 0.5672, 0.8082], ["Sr", 0.7553, 0.8083, 0.799], ["O", 0.5428, 0.7395, 0.9548], ["Sr", 0.9121, 0.3025, 0.8607], ["Sr", 0.1182, 0.123, 0.9068], ["O", 0.3637, 0.8734, 0.9783], ["O", 0.2098, 0.9955, 0.4841], ["O", 0.4803, 0.7973, 0.6043], ["O", 0.5575, 0.4211, 0.7587], ["Sr", 0.8401, 0.1525, 0.6876], ["O", 0.0162, 0.1221, 0.6003], ["O", 0.3883, 0.6211, 0.7288], ["O", 0.181, 0.0204, 0.9613], ["O", 0.046, 0.1991, 0.6937], ["Sr", 0.5396, 0.9927, 0.6007], ["O", 0.6726, 0.6131, 0.8271], ["Sr", 0.007, 0.4104, 0.6791], ["O", 0.8293, 0.3562, 0.8066], ["Sr", 0.4195, 0.4225, 0.7099], ["O", 0.8148, 0.6594, 0.7576], ["O", 0.987, 0.7803, 0.959], ["O", 0.9758, 0.4777, 0.8863], ["O", 0.718, 0.7015, 0.4103], ["Sr", 0.5115, 0.7573, 0.4189], ["O", 0.7936, 0.6726, 0.9066], ["O", 0.2302, 0.2247, 0.4191], ["O", 0.0352, 0.5313, 0.5458], ["O", 0.1055, 0.0654, 0.7739], ["Sr", 0.7364, 0.5209, 0.6547], ["O", 0.1186, 0.3924, 0.6239], ["O", 0.558, 0.1912, 0.5812], ["O", 0.0767, 0.2757, 0.9561], ["O", 0.3609, 0.2139, 0.7258], ["Sr", 0.2979, 0.4505, 0.8636], ["O", 0.2087, 0.6297, 0.8966], ["Sr", 0.6386, 0.3972, 0.8351], ["O", 0.1013, 0.6233, 0.3919], ["O", 0.1826, 0.9837, 0.6558], ["O", 0.3981, 0.4286, 0.572], ["Sr", 0.362, 0.8811, 0.5146], ["Sr", 0.0721, 0.8919, 0.4534], ["O", 0.2639, 0.3602, 0.8006], ["Sr", 0.3255, 0.4427, 0.6288], ["Sr", 0.4884, 0.6932, 0.8097], ["Sr", 0.5889, 0.0218, 0.8446], ["Sr", 0.1215, 0.4717, 0.9298], ["Sr", 0.0819, 0.9867, 0.7109], ["Sr", 0.1912, 0.793, 0.9398], ["Sr", 0.7792, 0.313, 0.4833], ["Sr", 0.1534, 0.1889, 0.6415], ["Sr", 0.1698, 0.2164, 0.4833], ["Sr", 0.0115, 0.4708, 0.4845], ["O", 0.1304, 0.8935, 0.8879], ["O", 0.2739, 0.6454, 0.6355], ["Sr", 0.086, 0.7234, 0.536], ["Sr", 0.9918, 0.9467, 0.629], ["O", 0.8999, 0.8535, 0.3963], ["O", 0.0339, 0.1459, 0.848], ["O", 0.6276, 0.1434, 0.3882], ["O", 0.492, 0.8207, 0.8568], ["O", 0.7246, 0.3187, 0.888], ["Sr", 0.3601, 0.2068, 0.5755], ["Sr", 0.7464, 0.3481, 0.7466], ["O", 0.8935, 0.9403, 0.686], ["Sr", 0.926, 0.6598, 0.4305], ["O", 0.9201, 0.0799, 0.9144], ["O", 0.3345, 0.998, 0.568], ["Sr", 0.2822, 0.0147, 0.4201], ["Sr", 0.1327, 0.0413, 0.5562], ["Sr", 0.8886, 0.7366, 0.7048], ["O", 0.8619, 0.374, 0.9771], ["O", 0.951, 0.7568, 0.8268], ["O", 0.4739, 0.9563, 0.4126], ["O", 0.0528, 0.7017, 0.4752], ["Sr", 0.9399, 0.966, 0.8637], ["Sr", 0.6196, 0.6273, 0.738], ["Sr", 0.8196, 0.543, 0.5542], ["O", 0.8105, 0.5201, 0.4654], ["Sr", 0.0185, 0.2445, 0.4111], ["O", 0.2692, 0.2833, 0.8984], ["O", 0.6805, 0.5309, 0.9674], ["O", 0.4492, 0.8773, 0.6912], ["Sr", 0.7597, 0.7321, 0.9615], ["O", 0.1313, 0.6158, 0.9824], ["O", 0.0652, 0.034, 0.4088], ["O", 0.5833, 0.0762, 0.9019]]}, "definitions": "The barrier for holes is the channel's valence edge less the insulator's, and that for electrons is the insulator's conduction edge less the channel's. By our own rule, the glass's valence edge passes over one filled level for every 20 anions, which in oxides usually puts it 0.2 to 0.7 eV under the highest, and with nitrogen can put it further. Its conduction edge passes over up to as many empty levels that are spread over fewer than ten atoms.", "run_times": ["r²SCAN and HSE06 on the channel's crystal in our DFT code (8 atoms): 91 s on 16 vCPUs (AMD EPYC).", "melt, quench and vibrations of the glass with PET-MAD, 6 runs (100 atoms): 852 to 1,405 s each on 4 vCPUs (AMD EPYC, Intel Xeon).", "r²SCAN relaxation of the glass in our DFT code, 6 runs (100 atoms): 129 to 1,080 s each on 16 vCPUs (AMD EPYC, Intel Xeon).", "levels of the glass in our DFT code, once with HSE06 and twice with dielectric-dependent PBE0, 6 runs (100 atoms): 289 to 394 s each on 16 vCPUs (AMD EPYC, Intel Xeon).", "melt and quench of the insulator on the channel with PET-MAD, 10 runs (238 atoms): 481 to 1,555 s each on 16 vCPUs (AMD EPYC, Intel Xeon).", "r²SCAN relaxation of the stack in our DFT code, 10 runs (238 atoms): 378 to 1,192 s each on 16 vCPUs (AMD EPYC, Intel Xeon)."]}